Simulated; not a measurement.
{"formula": "C7H5F2NO", "space_group": "P2_1", "property": "relaxed structure and formation energy", "method": {"name": "r²SCAN+rVV10", "program": "dft", "known_error": "On molecular and organic crystals with hydrogen in our tests, none with a Hubbard U, it put 14 formation energies 0.1 eV per atom below their measured enthalpies, and made volumes 5% too small, on average. Its competing phases and elements may have used any of our builds. Put on one zero, their energies agreed within 0.13 meV per atom in nine of ten, but about one magnetic run in fifty ended in another state."}, "notes": ["A learned potential took the relaxation's first steps, and DFT finished it. No distortion of lower symmetry was looked for, except any that an order of spins or orbitals brings, so the crystal may be unstable against one.", "The hull is built from a list of measured and predicted phases of these elements, in the same method. Most of those were relaxed by a learned potential and then loosely by DFT, which in a few left the potential's cell as it was.", "The formation energy leaves out zero-point energy, which matters with so much hydrogen, and in our tests those of compounds rich in N–H bonds lay 0.06 to 0.19 eV per atom below their measured enthalpies.", "The cohesive energy is relative to free atoms, and not to free molecules.", "An organic compound can lie far above the hull and still keep, since its bonds change only over high barriers.", "The groups are judged by their atoms' distances, and leave out bonds to metals.", "A label such as C1 counts that element's sites, in the structure's order.", "The formation energy is relative to graphite, H₂ molecules, O₂ molecules, N₂ molecules and F₂ molecules.", "Our list of phases has no other structure of this formula, so none was compared.", "In a crystal of molecules, the gap in r²SCAN+rVV10 was typically 35 to 45% narrower than by G₀W₀ in our tests."], "values": {"formation_energy_eV_per_atom": -0.41, "energy_above_hull_meV_per_atom": 311, "cohesive_energy_eV_per_atom": 5.1, "band_gap_eV": 3.97, "gap_is_direct": false, "least_direct_gap_eV": 4.15, "density_g_per_cm3": 1.7, "volume_Å3_per_atom": 9.6, "magnetic_order": "none", "covalent_groups_of_non_metals_per_formula_unit": {"C7H5F2NO": 1}, "dimensions_of_bonding": 0, "is_polar": true, "nearest_neighbours_Å": {"H–N": 1.02, "C–H": 1.08, "C–O": 1.23, "C–F": 1.35, "C–C": 1.38}, "neighbours": {"C1": "1 H at 1.10 Å, 1 O at 1.23 Å and 1 N at 1.35 Å (O–C–N 126°)", "C2, C5 and C7": "1 H at 1.08 Å and 2 C at 1.38 to 1.39 Å (C–C–C 119 to 121°)", "C3": "2 C at 1.39 and 1.40 Å and 1 N at 1.40 Å", "C4 and C6": "1 F at 1.35 Å and 2 C at 1.38 to 1.40 Å", "H1, H2, H3 and H5": "1 C at 1.08 to 1.10 Å", "H4": "1 N at 1.02 Å, facing 1 O at 1.85 Å (N–H···O 149°)", "O": "1 C at 1.23 Å", "N": "1 H at 1.02 Å and 2 C at 1.35 and 1.40 Å (C–N–C 124°)", "F1 and F2": "1 C at 1.35 Å"}, "lowest_mixture_of_other_formulas": [{"formula": "NH4HF2", "space_group": "Pmna", "share_of_atoms": 0.5, "formation_energy_eV_per_atom": -1.183, "structure_is_from": "the Materials Project"}, {"formula": "C", "share_of_atoms": 0.406}, {"formula": "CO2", "space_group": "Pa-3", "share_of_atoms": 0.094, "formation_energy_eV_per_atom": -1.384, "structure_is_from": "the Materials Project"}], "energy_above_that_mixture_meV_per_atom": 311}, "measured": ["Measured at 123 K: a = 4.468 Å, b = 8.486 Å, c = 8.881 Å and β = 100.70° (Omondi et al., Acta Crystallographica C, 2009; COD 2017309). The relaxed volume is 7.2% smaller. In the measured cell, the relaxed fractional coordinates put every atom but H within 0.09 Å of its measured place, and every H within 0.23 Å. A measured place of H is often rough, above all where it was found with X-rays, which hardly see H and put it too near the atom that it is bonded to.", "Measured: volume 10.34 Å³/atom (123 K, diffraction)."], "structure": {"cell": {"a": 4.421, "b": 8.45, "c": 8.301, "beta": 98.02}, "sites": [["C", "2a", 0.0661, 0, 0.2399], ["C", "2a", 0.0965, 0.4495, 0.3696], ["C", "2a", 0.0992, 0.7134, 0.2501], ["C", "2a", 0.1427, 0.164, 0.865], ["C", "2a", 0.1507, 0.9079, 0.7452], ["C", "2a", 0.2146, 0.6006, 0.365], ["C", "2a", 0.272, 0.0155, 0.8637], ["H", "2a", 0.1983, 0.3674, 0.4615], ["H", "2a", 0.2114, 0.105, 0.2364], ["H", "2a", 0.2471, 0.79, 0.7439], ["H", "2a", 0.4604, 0.8788, 0.257], ["H", "2a", 0.4619, 0.9861, 0.9556], ["O", "2a", 0.2118, 0.5094, 0.7633], ["N", "2a", 0.2287, 0.8648, 0.249], ["F", "2a", 0.2493, 0.2651, 0.9849], ["F", "2a", 0.4566, 0.6433, 0.473]], "relaxed_in": "r²SCAN+rVV10", "before_relaxation": {"source": "a measured one from the Crystallography Open Database", "space_group": "P2_1", "cell": {"a": 4.468, "b": 8.486, "c": 8.881, "beta": 100.7}, "sites": [["C", "2a", 0.073, 0, 0.2401], ["C", "2a", 0.0883, 0.4608, 0.3699], ["C", "2a", 0.1039, 0.7155, 0.2482], ["C", "2a", 0.1339, 0.1637, 0.8645], ["C", "2a", 0.151, 0.9156, 0.7436], ["C", "2a", 0.2092, 0.6087, 0.3635], ["C", "2a", 0.2648, 0.0175, 0.8624], ["H", "2a", 0.1677, 0.3907, 0.451], ["H", "2a", 0.1802, 0.0963, 0.2371], ["H", "2a", 0.2382, 0.8139, 0.7403], ["H", "2a", 0.43, 0.887, 0.251], ["H", "2a", 0.4296, 0.9869, 0.9406], ["O", "2a", 0.2009, 0.509, 0.7612], ["N", "2a", 0.2345, 0.8673, 0.2452], ["F", "2a", 0.2351, 0.2616, 0.9833], ["F", "2a", 0.4449, 0.6555, 0.4724]]}}, "notes_on_the_results": {"notes": ["Its volume ends 7% smaller and its cell's c ends 7% shorter than in the measured structure from which it began. The calculation leaves out thermal and zero-point expansion.", "The strongest bonds, judged by their lengths, form separate C₇H₅ONF₂ groups, and the shortest contact between those is H–O at 1.85 Å. Between atoms other than H it is O–N at 2.77 Å.", "No moments survive from a start with parallel spins.", "The band gap is indirect, from the zone-boundary point k = (0.5, 0, 0) to Γ. The least direct gap lies at Γ. Here k is in the reciprocal axes of the conventional cell."]}, "run_times": {"relaxation_and_ground_state": ["The learned potential PET-MAD, first guess at the structure, which DFT may not use (32 atoms): 26 s on 4 vCPUs (AMD EPYC).", "r²SCAN+rVV10 single point (32 atoms, 45 k-points, spin-polarised): 9 s on 16 vCPUs (AMD EPYC).", "r²SCAN+rVV10 relaxation, 3 runs (32 atoms): from 10 s (45 k-points, 2 steps) to 23 s (45 k-points, 12 steps) on 16 vCPUs (AMD EPYC), summing to 53 s.", "r²SCAN+rVV10 single point with band energies, 2 runs (32 atoms, 45 k-points): 11 s (bands at 25 k-points) and 17 s (bands at 92 k-points) on 16 vCPUs (AMD EPYC).", "Together these used 26 vCPU-minutes."]}}